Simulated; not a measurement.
{"formula": "CaYbC2Br", "space_group": "P-1", "property": "relaxed structure and formation energy", "method": {"name": "r²SCAN", "program": "dft", "known_error": "On compounds other than oxides and halides in our tests, it missed measured formation enthalpies by 0.06 eV per atom and volumes by 1.6% on average. Its competing phases and elements may have used any of our builds. Put on one zero, their energies agreed within 0.13 meV per atom in nine of ten, but about one magnetic run in fifty ended in another state."}, "notes": ["The values with spin–orbit coupling rest on a further run, with no atom moved. All the others leave it out.", "The hull is built from a list of measured and predicted phases of these elements, in the same method. Most of those were relaxed by a learned potential and then loosely by DFT, which in a few left the potential's cell as it was.", "The states at the Fermi level are averaged over about 0.1 eV.", "A label such as C1 counts that element's sites, in the structure's order.", "Our list of phases has no other structure of this formula, so none was compared.", "r²SCAN binds trivalent Yb too weakly, by about 0.6 eV for each Yb atom beyond its usual error, and divalent YbCl₂ by 0.4, in our tests against measurement. It also puts Yb's filled 4f levels too high, which narrows the gap of a compound of divalent Yb or closes it."], "structure": {"cell": {"a": 4.094, "b": 6.807, "c": 7.451, "alpha": 77.08, "beta": 75.03, "gamma": 89.06}, "sites": [["Ca", "2i", 0.1652, 0.3601, 0.2895], ["Yb", "2i", 0.4893, 0.145, 0.6802], ["C", "2i", 0.0982, 0.0327, 0.545], ["C", "2i", 0.3662, 0.5228, 0.5583], ["Br", "2i", 0.2492, 0.7603, 0.9989]], "relaxed_in": "r²SCAN", "before_relaxation": {"source": "a calculated one from the Open Quantum Materials Database", "space_group": "P-1", "cell": {"a": 4.124, "b": 7.117, "c": 7.284, "alpha": 77.56, "beta": 76.74, "gamma": 86.94}, "sites": [["Ca", "2i", 0.1756, 0.3873, 0.285], ["Yb", "2i", 0.4908, 0.1531, 0.6762], ["C", "2i", 0.0966, 0.0674, 0.5023], ["C", "2i", 0.3641, 0.5196, 0.5591], ["Br", "2i", 0.2429, 0.7653, 0.9919]]}}, "values": {"formation_energy_eV_per_atom": -0.872, "energy_above_hull_meV_per_atom": 46, "cohesive_energy_eV_per_atom": 5.01, "band_gap_eV": 0.0, "states_at_fermi_level_per_eV_per_atom": 0.47, "unenhanced_sommerfeld_coefficient_mJ_per_K2_per_mol_of_atoms": 1.1, "density_g_per_cm3": 5.39, "volume_Å3_per_atom": 19.54, "magnetic_order": "none", "formation_energy_with_spin_orbit_eV_per_atom": -0.871, "band_gap_with_spin_orbit_eV": 0.0, "states_at_fermi_level_with_spin_orbit_per_eV_per_atom": 0.56, "dimensions_of_bonding": 3, "is_polar": false, "nearest_neighbours_Å": {"C–C": 1.29, "Yb–C": 2.32, "Ca–C": 2.39, "Ca–Br": 3.02}, "neighbours": {"Ca": "5 C at 2.39 to 2.79 Å and 3 Br (1 at 3.02, 1 at 3.04 and 1 at 3.30 Å)", "Yb": "5 C at 2.32 to 2.62 Å and 3 Br (1 at 3.05, 1 at 3.09 and 1 at 3.49 Å)", "C1": "1 C at 1.31 Å, 3 Yb (1 at 2.32, 1 at 2.55 and 1 at 2.61 Å) and 2 Ca at 2.55 and 2.79 Å", "C2": "1 C at 1.29 Å, 3 Ca (1 at 2.39, 1 at 2.68 and 1 at 2.79 Å) and 2 Yb at 2.51 and 2.62 Å", "Br": "3 Ca (1 at 3.02, 1 at 3.04 and 1 at 3.30 Å) and 3 Yb (1 at 3.05, 1 at 3.09 and 1 at 3.49 Å)"}, "shortest_distances_of_other_pairs_Å": {"Ca–Yb": 3.51, "Yb–Yb": 3.65, "Ca–Ca": 3.96}, "lowest_mixture_of_other_formulas": [{"formula": "Yb2C3", "space_group": "P2_1/c", "share_of_atoms": 0.5, "formation_energy_eV_per_atom": -0.347, "structure_is_by_analogy": true}, {"formula": "Ca3C3Br2", "space_group": "Cmcm", "share_of_atoms": 0.267, "formation_energy_eV_per_atom": -1.057, "structure_is_by_analogy": true}, {"formula": "CaBr2", "space_group": "R-3m", "share_of_atoms": 0.2, "formation_energy_eV_per_atom": -2.313, "structure_is_from": "Alexandria"}, {"formula": "Ca", "share_of_atoms": 0.033}], "energy_above_that_mixture_meV_per_atom": 46}, "notes_on_the_results": {"notes": ["DFT reaches this structure both by itself and after a learned potential has taken the relaxation's first steps. No distortion of lower symmetry was looked for, except any that an order of spins or orbitals brings, so the crystal may be unstable against one.", "Through its 5 C and 3 Br, Ca shares faces with 4 Yb, edges with 7 Ca and 3 Yb, and corners with 3 Yb. Through its 5 C and 3 Br, Yb shares faces with 4 Ca, edges with 3 Ca and 7 Yb, and corners with 3 Ca.", "The formation energy is relative to fcc Ca, fcc Yb, graphite and solid Br₂.", "The CaBr₂ in the mixture lies 8 meV per atom below a measured form, which is in space group Pnnm (COD 4031227).", "No lower state came from starting with parallel or opposed spins."]}, "run_times": {"relaxation_and_ground_state": ["The learned potential PET-MAD, first guess at the structure, which DFT may not use (10 atoms): 16 s on 4 vCPUs (AMD EPYC).", "r²SCAN single point, 2 runs (10 atoms, 54 k-points, spin-polarised): 28 to 39 s each on 4 vCPUs (Intel Xeon).", "r²SCAN single point, 11 runs: from 8 s (10 atoms, 192 k-points, light settings) to 25 s (20 atoms, 84 k-points, spin-polarised, light settings) on 16 vCPUs (Intel Xeon), summing to 3.1 min.", "r²SCAN relaxation, 2 runs (10 atoms): 15 s (72 k-points, 10 steps) and 18 s (192 k-points, 7 steps) on 16 vCPUs (Intel Xeon).", "r²SCAN single point with band energies (10 atoms, 240 k-points, bands at 578 k-points): 19 s on 16 vCPUs (Intel Xeon).", "r²SCAN single point with density of states (10 atoms, 112 k-points, 896-point k-mesh for the density of states): 14 s on 16 vCPUs (Intel Xeon).", "r²SCAN+SOC single point with density of states (10 atoms, 112 k-points, 896-point k-mesh for the density of states): 53 s on 16 vCPUs (Intel Xeon).", "Together these used 87 vCPU-minutes."]}}